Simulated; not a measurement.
{"formula": "Y2CuAgGa2", "space_group": "P3m1", "property": "electric field gradients and quadrupole couplings", "method": {"name": "r²SCAN", "program": "dft", "known_error": "In our tests on 74 crystals, 83 quadrupole couplings of various elements lay typically 10% from the measured ones, and within 25% four times in five, though small ones can be far off."}, "notes": ["The gradients are for atoms at rest. Vzz is the tensor's principal value of largest size. A coupling is the size of eQVzz/h, for the isotope's tabulated quadrupole moment Q (Stone, IAEA, INDC(NDS)-0833, 2021). A site's number counts its element's sites in the structure's order.", "At Y1, Y2, Ag, Ga1 and Ga2, a coarser mesh of k-points may change the gradient by up to a quarter, or by 0.04 × 10²¹ V/m² where it is small."], "values": {"sites": {"Y1": {"Vzz_1e21_V_per_m2": -3.28, "asymmetry": 0.0}, "Y2": {"Vzz_1e21_V_per_m2": -0.32, "asymmetry": 0.0}, "Cu": {"Vzz_1e21_V_per_m2": 6.8, "asymmetry": 0.0, "Vzz_axis": "along c", "isotope": "63Cu", "quadrupole_coupling_size_MHz": 36.1, "highest_NQR_line_MHz": 18.1}, "Ag": {"Vzz_1e21_V_per_m2": 16.6, "asymmetry": 0.0}, "Ga1": {"Vzz_1e21_V_per_m2": 9.52, "asymmetry": 0.0, "isotope": "69Ga", "quadrupole_coupling_size_MHz": 39.3, "highest_NQR_line_MHz": 19.7}, "Ga2": {"Vzz_1e21_V_per_m2": 9.24, "asymmetry": 0.0, "isotope": "69Ga", "quadrupole_coupling_size_MHz": 38.2, "highest_NQR_line_MHz": 19.1}}}, "structure": {"cell": {"a": 4.445, "c": 7.063}, "sites": [["Y", "1a", 0, 0, 0], ["Y", "1a", 0, 0, 0.4864], ["Cu", "1b", "1/3", "2/3", 0.2374], ["Ag", "1b", "1/3", "2/3", 0.7527], ["Ga", "1c", "2/3", "1/3", 0.2614], ["Ga", "1c", "2/3", "1/3", 0.7186]], "relaxed_in": "r²SCAN", "starting_structure": "a calculated one from the Open Quantum Materials Database"}, "ground_state": {"method": "r²SCAN", "program": "dft", "energy_above_hull_meV_per_atom": 29, "magnetic_order": "none"}, "notes_on_the_results": {"notes": ["By Löwdin's projections, Cu's d orbitals hold 9.69 electrons, and dxy + dx²−y² − (dxz + dyz)/2 − dz² is −0.04, with z along the axis of Vzz. These counts move charge from anions to cations, so they compare only between sites with like neighbours, and to about 0.03 electron. A positive imbalance makes Vzz more positive, but uneven p orbitals, which aren't counted, often outweigh it."]}, "run_times": {"this_property": ["r²SCAN single point with electric field gradients (6 atoms, 3,600 k-points): 27 s on 16 vCPUs (AMD EPYC).", "r²SCAN single point with electric field gradients (6 atoms, 1,764 k-points): 33 s on 4 vCPUs (AMD EPYC).", "r²SCAN single point (6 atoms, 847 k-points): 31 s on 4 vCPUs (AMD EPYC).", "Together these used 11 vCPU-minutes."]}}